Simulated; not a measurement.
{"formula": "KLiHg2Cl6", "space_group": "R-3", "property": "effective masses", "method": {"name": "r²SCAN+rVV10 without spin–orbit coupling or phonons, as the bare bands' conductivity masses, averaged over each edge's carriers at 300 K", "program": "The DFT code and BoltzTraP2 26.3.1", "known_error": "We have no test on bands as narrow as its holes', whose masses depend strongly on the functional, and whose real carriers often hop as small polarons, while in our tests the electrons' masses of 12 semiconductors were 8% off HSE06's."}, "notes": ["A carrier's mass is the harmonic mean over directions.", "The distance to the next band is the least at one k-point, among the states within 0.1 eV of the edge.", "Spin–orbit coupling on its heavy atoms can change the masses markedly.", "Spin–orbit coupling splits a degenerate valence top, and can make the holes' density-of-states mass lighter.", "Values are capped at 50 mₑ. A heavier mass is only rough, and the interpolation's noise can make it far too light.", "Coordinates of k are in the reciprocal axes of the conventional cell.", "The remaining notes are on the crystal's structure and ground state.", "The gap of a halide in r²SCAN+rVV10 is typically 25 to 35% too narrow, by our tests."], "caution": "The crystal's structure or ground state is in some doubt; see the notes after the results.", "values": {"electron_mass_mₑ": 0.65, "electron_masses_by_direction_mₑ": {"in the ab plane": 0.55, "along c": 0.98}, "electron_density_of_states_mass_mₑ": 0.64, "effective_density_of_conduction_states_at_300_K_per_cm3": 1.3e+19, "conduction_bottom_at": "Γ", "distance_to_the_next_conduction_band_eV": 0.85, "hole_mass_mₑ": 4.3, "hole_masses_by_direction_mₑ": {"in the ab plane": 2.9, "along c": "over 50"}, "hole_density_of_states_mass_mₑ": 14, "effective_density_of_valence_states_at_300_K_per_cm3": 1.3e+21, "valence_top_at": "zone-boundary point k = (0, 0, 1.5)", "distance_to_the_next_valence_band_eV": 0.0}, "structure": {"cell": {"a": 6.598, "c": 22.146}, "sites": [["K", "3a", 0, 0, 0], ["Li", "3b", 0, 0, 0.5], ["Hg", "6c", 0, 0, 0.1755], ["Cl", "18f", 0.0109, 0.3264, 0.5663]], "relaxed_in": "r²SCAN+rVV10", "starting_structure": "a calculated one from the Alexandria database"}, "ground_state": {"method": "r²SCAN+rVV10", "program": "dft", "energy_above_hull_meV_per_atom": 41, "magnetic_order": "none"}, "notes_on_the_results": {"notes": ["Holes, whose edge lies at the zone-boundary point k = (0, 0, 1.5): 2.91 mₑ in the ab plane and 290 along c, with a harmonic mean of 4.34. Their density-of-states mass, with all bands and valleys, is 13.7 mₑ. Two bands meet at the edge, to within 5 meV.", "The remaining notes are on the crystal's structure and ground state.", "The crystal's relaxation moved far from the starting structure."]}, "run_times": {"this_property": ["r²SCAN+rVV10 single point with band energies, 2 runs (10 atoms, 36 k-points): 8 s (bands at 1 k-point) and 10 s (bands at 36 k-points) on 4 vCPUs.", "r²SCAN+rVV10 single point with band energies, 4 runs (10 atoms, 36 k-points): from 18 s (bands at 277 k-points) to 29 s (bands at 320 k-points) on 16 vCPUs (Intel Xeon), summing to 89 s.", "BoltzTraP2, band interpolation and Boltzmann transport (10 atoms, 5 bands, 543 irreducible k-points): 5 s on 4 vCPUs (Intel Xeon).", "Together these used 25 vCPU-minutes."]}}